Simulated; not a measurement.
{"material": "amorphous Sn₄₁In₂₉Ga₂₃Zr₇ oxide", "family": "amorphous oxide semiconductors", "design": {"base": "Sn", "second": "In", "second_percent": 29, "third": "Zr", "third_percent": 7, "fourth": "Ga", "fourth_percent": 23}, "nominal_atomic_percent": {"Ga": 8.39, "In": 10.58, "O": 63.5, "Sn": 14.96, "Zr": 2.55}, "method": "One cell of this glass, which learned potentials quenched from the melt and DFT then relaxed. One cell's values scatter about the glass's. Springs kept the hot anions from pairing. So fast a quench leaves more disorder than a real glass has, and the composition may really crystallise or unmix. VASP then calculated the cells in r²SCAN+rVV10 at one k-point, without spin. A cell counts as relaxed if no force is over 0.15 eV/Å. A learned potential proposes how the ions follow a strain or a field, and directions in which it slides are pinned. That can leave one cell's modulus a fifth too high. The moduli are Voigt's averages, an upper bound. Neighbours are counted within 1.32 times the cation's usual distance to its three nearest anions, and their means are over the cations. The mean bond length averages each kind of bond's median. The formation energy is from the elements' crystals and molecules, whose runs had their own cutoff and k-meshes, with no correction. The electrons' responses are plain r²SCAN's. ε∞ is from our DFT code, by perturbation theory on a 3×3×3 mesh, with the cells as VASP had relaxed them. The ions' part of κ is VASP's, with Born charges from a finite field at one k-point. The spectrum is VASP's, of independent electrons on a 3×3×3 mesh, with the empty bands raised by HSE06's shift. Tauc's line is fitted where α is 30,000 to 200,000 per cm, and no gap is given where it ends well below the cells' lowest transitions. The index is at 633 nm, from our DFT code's ε∞, with that spectrum's dispersion.", "check_against_measurements": {"summary": "Against measurements on dense films and bulk glasses of oxides and oxynitrides, this method's mean error, and its root-mean-square error in a change, were: density 1% low and 5% (45 cases); Young's modulus 18% low and 21% (29 cases); index 1% high and 3% (34 cases); dielectric constant κ 3% low and 37% (76 cases); Tauc gap 13% low and 23% (31 cases, and 1 with no value). Over amorphous materials of all sorts, they were 1% high and 2% for 50 bond lengths, and 1% high and 13% for 53 coordination numbers. No formation energy or thermal conductivity was compared. Those cases had ε∞ from VASP's finite field at one k-point, so the index and κ with our DFT code's ε∞ haven't been compared with measurements.", "properties": {"density": {"bar": "met", "least_change_taken_as_resolved": "12%"}, "Young's modulus": {"bar": "missed, with an error in a change of 21% (23% among films), against a bar of 11% and 64% for predicting no change", "least_change_taken_as_resolved": "26%"}, "refractive index": {"bar": "missed, with an error in a change of 4.1% among films, against a bar of 3.5% and 19% for predicting no change", "least_change_taken_as_resolved": "7%"}, "dielectric constant κ": {"bar": "missed, with an error in a change of 37% (45% among films), against a bar of 15% and 90% for predicting no change", "least_change_taken_as_resolved": "57%"}, "mean bond length": {"bar": "missed, with an error in a change of 2.7% among films, against a bar of 2% and 22% for predicting no change", "least_change_taken_as_resolved": "4%"}, "mean coordination number": {"bar": "missed, with an error in a change of 13% (15% among films), against a bar of 10% and 69% for predicting no change", "least_change_taken_as_resolved": "17%"}}}, "atoms_in_the_cell": {"Ga": 8, "In": 10, "O": 63, "Sn": 15, "Zr": 3}, "density_g_per_cm3": 6.687, "youngs_modulus_gpa": 155.836, "mean_coordination": 5.722, "mean_bond_length_angstrom": 2.081, "formation_energy_ev_per_atom": -2.002, "static_dielectric_constant": 16.469, "refractive_index": 2.161, "bulk_modulus_gpa": 139.941, "shear_modulus_gpa": 59.28, "electronic_dielectric_constant": 4.46, "hse06_gap_between_levels_at_gamma_ev": 2.668, "failures": [], "structure_from_the_learned_potential": {"cubic_cell_side_angstrom": 10.583, "positions_angstrom": {"Ga": [[0.103, 5.593, 8.091], [0.595, 2.434, 8.342], [6.15, 1.32, 8.657], [4.371, 4.303, 4.143], [0.578, 1.895, 0.886], [4.314, 9.908, 6.777], [10.484, 10.504, 9.157], [3.607, 6.168, 7.511]], "In": [[0.802, 8.848, 6.882], [5.84, 6.956, 5.435], [1.26, 3.573, 5.285], [6.063, 1.37, 4.806], [4.118, 6.288, 1.664], [3.093, 0.234, 10.166], [0.649, 0.585, 4.154], [5.59, 8.864, 9.807], [3.465, 1.302, 2.777], [7.684, 8.948, 7.282]], "O": [[2.771, 8.847, 0.546], [1.91, 0.571, 1.406], [5.753, 4.911, 5.178], [9.899, 10.134, 0.353], [9.696, 1.381, 8.096], [3.09, 4.95, 2.931], [0.353, 7.772, 0.258], [5.595, 2.902, 7.775], [9.349, 2.295, 0.107], [4.962, 4.558, 10.533], [1.537, 7.201, 2.654], [7.819, 0.174, 4.811], [10.48, 4.897, 6.427], [10.436, 10.477, 5.932], [6.696, 7.815, 3.577], [2.111, 9.647, 3.491], [9.843, 4.748, 1.498], [5.749, 5.131, 2.521], [1.673, 2.271, 6.928], [6.591, 1.864, 10.396], [9.458, 6.175, 9.356], [7.148, 7.603, 8.906], [1.57, 3.493, 0.942], [9.169, 7.137, 3.296], [4.185, 7.785, 3.151], [3.861, 7.577, 8.752], [10.134, 9.705, 3.051], [7.998, 7.388, 1.014], [4.872, 0.016, 3.696], [5.762, 8.79, 6.397], [7.42, 9.978, 2.228], [2.067, 2.039, 4.043], [4.087, 2.468, 1.109], [0.305, 4.693, 3.799], [3.448, 2.094, 9.169], [3.677, 6.691, 5.69], [0.247, 4.037, 9.106], [4.43, 1.093, 6.187], [7.579, 2.342, 2.256], [5.084, 2.703, 3.484], [2.454, 5.838, 0.323], [9.634, 9.015, 8.246], [4.957, 10.144, 0.814], [7.547, 9.856, 10.023], [1.431, 6.847, 7.989], [5.481, 5.704, 7.716], [1.576, 9.567, 8.804], [8.728, 8.228, 5.627], [3.012, 4.518, 8.291], [1.08, 1.327, 9.738], [10.247, 1.718, 2.47], [3.309, 3.941, 5.645], [5.503, 7.149, 0.414], [9.963, 2.377, 4.958], [7.619, 4.376, 8.726], [8.23, 4.805, 3.865], [7.474, 2.679, 5.811], [2.766, 9.212, 6.117], [7.278, 0.447, 7.441], [0.736, 7.434, 5.332], [7.835, 5.998, 6.272], [7.39, 4.793, 0.648], [4.774, 10.431, 8.613]], "Sn": [[3.646, 2.722, 7.217], [7.612, 6.078, 2.403], [8.067, 0.76, 0.778], [6.822, 4.31, 6.81], [5.929, 3.274, 1.407], [8.862, 1.205, 6.261], [3.13, 3.789, 10.257], [9.282, 3.286, 3.176], [5.502, 9.199, 2.477], [9.095, 4.271, 10.214], [2.533, 7.907, 4.452], [8.446, 9.054, 3.797], [6.318, 5.801, 9.586], [2.079, 7.65, 9.725], [1.198, 5.274, 2.049]], "Zr": [[9.53, 6.252, 5.111], [1.022, 9.115, 1.756], [8.966, 8.144, 10.161]]}}, "structure_relaxed_by_dft": {"cubic_cell_side_angstrom": 10.579, "positions_angstrom": {"Ga": [[0.103, 5.593, 8.091], [0.603, 2.439, 8.332], [6.143, 1.318, 8.655], [4.373, 4.3, 4.129], [0.574, 1.896, 0.892], [4.307, 9.904, 6.774], [10.48, 10.504, 9.154], [3.599, 6.163, 7.505]], "In": [[0.794, 8.844, 6.882], [5.838, 6.948, 5.436], [1.27, 3.567, 5.277], [6.061, 1.366, 4.808], [4.109, 6.297, 1.659], [3.093, 0.236, 10.161], [0.653, 0.584, 4.157], [5.586, 8.859, 9.803], [3.47, 1.299, 2.774], [7.684, 8.936, 7.275]], "O": [[2.789, 8.838, 0.553], [1.909, 0.563, 1.411], [5.761, 4.904, 5.172], [9.89, 10.133, 0.361], [9.691, 1.389, 8.086], [3.074, 4.966, 2.937], [0.357, 7.773, 0.251], [5.598, 2.903, 7.765], [9.341, 2.288, 0.098], [4.961, 4.553, 10.507], [1.528, 7.207, 2.649], [7.818, 0.168, 4.809], [10.48, 4.881, 6.427], [10.428, 10.47, 5.932], [6.689, 7.808, 3.574], [2.115, 9.642, 3.486], [9.833, 4.743, 1.498], [5.735, 5.129, 2.518], [1.684, 2.257, 6.916], [6.585, 1.873, 10.399], [9.449, 6.174, 9.361], [7.147, 7.597, 8.906], [1.564, 3.495, 0.953], [9.17, 7.128, 3.289], [4.18, 7.786, 3.148], [3.874, 7.576, 8.755], [10.135, 9.697, 3.057], [7.992, 7.395, 1.024], [4.873, 0.003, 3.704], [5.759, 8.786, 6.393], [7.41, 9.984, 2.231], [2.059, 2.054, 4.019], [4.077, 2.487, 1.11], [0.301, 4.691, 3.799], [3.455, 2.092, 9.164], [3.679, 6.691, 5.683], [0.256, 4.039, 9.115], [4.431, 1.098, 6.188], [7.576, 2.35, 2.257], [5.085, 2.69, 3.479], [2.448, 5.835, 0.319], [9.63, 9.006, 8.247], [4.962, 10.157, 0.814], [7.539, 9.852, 10.015], [1.443, 6.845, 7.98], [5.481, 5.701, 7.709], [1.584, 9.564, 8.805], [8.723, 8.217, 5.621], [3.005, 4.514, 8.291], [1.087, 1.333, 9.734], [10.233, 1.713, 2.477], [3.315, 3.95, 5.648], [5.505, 7.149, 0.418], [9.956, 2.382, 4.968], [7.623, 4.365, 8.725], [8.223, 4.806, 3.868], [7.474, 2.674, 5.806], [2.754, 9.209, 6.111], [7.284, 0.44, 7.445], [0.736, 7.422, 5.329], [7.843, 5.997, 6.28], [7.386, 4.795, 0.656], [4.769, 10.425, 8.61]], "Sn": [[3.649, 2.726, 7.214], [7.602, 6.078, 2.411], [8.059, 0.761, 0.779], [6.828, 4.307, 6.806], [5.926, 3.278, 1.399], [8.856, 1.201, 6.256], [3.121, 3.789, 10.251], [9.269, 3.277, 3.193], [5.498, 9.194, 2.47], [9.089, 4.263, 10.213], [2.531, 7.905, 4.448], [8.443, 9.048, 3.793], [6.313, 5.796, 9.577], [2.088, 7.649, 9.721], [1.189, 5.279, 2.049]], "Zr": [[9.535, 6.241, 5.11], [1.017, 9.118, 1.751], [8.961, 8.139, 10.154]]}}, "run_times": ["r²SCAN response to a field in our DFT code, 4 runs (99 to 101 atoms): 26 to 35 s each on one H100."]}